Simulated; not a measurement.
{"formula": "Ba2ZrTiN4", "space_group": "P4mm", "property": "large polarons", "method": {"name": "r²SCAN, by Fröhlich's model and Feynman's solution of it, from the band masses, the Born charges and the vibrations at Γ", "program": "dft", "known_error": "In our tests on six simple semiconductors and halides, the electrons' coupling lay within 20% of the value that follows from measurements in five (listed by Devreese, arXiv:cond-mat/0004497) and was half of it in CuCl (whose measured phonon we took from memory), and holes, edges of d or f bands and compounds of Pb, Bi or Po weren't tested."}, "notes": ["Masses are in electron masses, at the polar phonons' energy from each band edge, and α is the Fröhlich coupling. The model leaves out short-range forces, which can trap a carrier whatever its α.", "The remaining notes are on the crystal's structure and ground state.", "The gap in r²SCAN is typically 20 to 30% too narrow, by our tests."], "caution": "Some of these results are doubtful; see the notes after them.", "structure": {"cell": {"a": 4.066, "c": 8.283}, "sites": [["Ba", "1a", 0, 0, 0], ["Ba", "1b", 0.5, 0.5, 0.3191], ["Zr", "1a", 0, 0, 0.5948], ["Ti", "1b", 0.5, 0.5, 0.7635], ["N", "1a", 0, 0, 0.3531], ["N", "1b", 0.5, 0.5, 0.9816], ["N", "2c", 0.5, 0, 0.6924]], "relaxed_in": "r²SCAN", "starting_structure": "a calculated one from the Open Quantum Materials Database"}, "values": {"electron_frohlich_coupling": 1.25, "electron_polaron_binding_meV": 66, "electron_polaron_mass_m_e": 0.53, "hole_frohlich_coupling": 1.77, "hole_polaron_binding_meV": 95, "hole_polaron_mass_m_e": 1.3, "mean_longitudinal_polar_phonon_meV": 54}, "ground_state": {"method": "r²SCAN", "program": "dft", "energy_above_hull_meV_per_atom": 8, "magnetic_order": "none"}, "notes_on_the_results": {"notes": ["ε∞ is 7.16 and ε₀ is 29.9, and 1/ε∞ − 1/ε₀, as a mean over directions, is 0.106. The longitudinal polar modes that screen most lie between 17 and 88 meV. One mean stands for them only roughly.", "Electrons, at Γ: the conductivity mass is 0.38, and α uses ⟨√m⟩² = 0.49. Summed over the polar modes, α is 1.25, and with a mean phonon of 52 meV the length √(ħ/2mω) is 12.2 Å. The polaron is bound by 66.2 meV, and its mass is 0.53. With the band's anisotropy, the coupling is taken to add to the polaron's mass as α = 1.81 would in a round band. By direction and band, the masses run from about 0.23 to 5.8 or more, so one mass stands for them only roughly. At 0.38 Å⁻¹ from this edge the band is still within 0.02 eV of it, where even the heaviest fitted mass would put it 0.10 eV away. So the band is flatter along that way than the model takes it to be, or has another valley there, and these carriers' values are rough.", "Holes, at Z: the conductivity mass is 0.74, and α uses ⟨√m⟩² = 0.99, over 2 bands. Summed over the polar modes, α is 1.77, and with a mean phonon of 52 meV the length √(ħ/2mω) is 8.6 Å. The polaron is bound by 94.9 meV, and its mass is 1.3. With the band's anisotropy, the coupling is taken to add to the polaron's mass as α = 2.70 would in a round band. The bands' mixing, which is left out, would make the polaron heavier. By direction and band, the masses run from about 0.23 to 8.4 or more, so one mass stands for them only roughly. Another valley at A, 0.10 eV further from the gap, is left out.", "With so narrow a calculated gap, ε∞ and a light band's mass can be far off, and the polarons' values with them."]}, "run_times": {"this_property": ["r²SCAN DFPT Γ-point phonons, permittivity and Born charges with their ground state (8 atoms, 192 k-points, further k-points of its own for the field's response): 37 s on 16 vCPUs (Intel Xeon).", "r²SCAN single point with band energies, 5 runs (8 atoms, 64 k-points): from 4 s (bands at 3 k-points) to 10 s (bands at 49 k-points) on 4 vCPUs, summing to 35 s.", "Together these used 12 vCPU-minutes."]}}